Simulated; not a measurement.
{"formula": "Tl2SrNpF8", "space_group": "Pmmm", "property": "relaxed structure and formation energy", "method": {"name": "r²SCAN+U (U = 1 eV on Np)", "program": "dft", "known_error": "On 18 oxides and halides of Np and Pu in our tests, each left out of the fit of its elements' energies, it missed measured formation enthalpies by 0.04 eV per atom on average, but, partly against estimated enthalpies, it put some halides 0.05 to 0.27 too low."}, "notes": ["A learned potential took the relaxation's first steps, and DFT finished it. No distortion of lower symmetry was looked for, except any that an order of spins or orbitals brings, so the crystal may be unstable against one.", "The values with spin–orbit coupling rest on a further run, with no atom moved and the spins started along c. All the others leave it out.", "The hull is built from a list of measured and predicted phases of these elements, in the same method. Most of those were relaxed by a learned potential and then loosely by DFT, which in a few left the potential's cell as it was.", "The energies of the metals with a U, and of O₂, F₂ and Cl₂, each have a shift that is fitted to measured formation enthalpies.", "In our tests on halides, partly against estimated enthalpies, the method favoured trivalent Np too much, by up to 0.25 eV per atom, which bears on the energy above the hull.", "A label such as F1 counts that element's sites, in the structure's order.", "Our list of phases has no other structure of this formula, so none was compared.", "The moments on neptunium are the spins alone, without the orbital moment, which opposes the spin and is usually as large or larger. The real moments on neptunium, and their order, may be quite different, or they may vanish.", "Neptunium has no stable isotope, so this crystal is radioactive.", "The formation energy isn't corrected for spin–orbit coupling.", "In our tests on NpO₂ and PuO₂, the gap in r²SCAN+U was 0.9 to 1.4 eV too narrow (against the measured gaps in McCleskey et al., J. Appl. Phys. 113, 013515, 2013).", "r²SCAN+U can choose the wrong magnetic order, or give one to a crystal that really has none."], "caution": "Some of these results are doubtful; see the notes after them.", "structure": {"cell": {"a": 4.005, "b": 6.617, "c": 8.12}, "sites": [["Tl", "2q", 0, 0, 0.2379], ["Sr", "1f", 0.5, 0.5, 0], ["Np", "1h", 0.5, 0.5, 0.5], ["F", "2m", 0, 0.2789, 0], ["F", "2n", 0, 0.3149, 0.5], ["F", "4v", 0.5, 0.303, 0.2787]], "relaxed_in": "r²SCAN+U (U = 1 eV on Np)", "before_relaxation": {"source": "a calculated one from the Alexandria database", "space_group": "Pmmm", "cell": {"a": 4.052, "b": 6.685, "c": 8.245}, "sites": [["Tl", "2q", 0, 0, 0.2388], ["Sr", "1f", 0.5, 0.5, 0], ["Np", "1h", 0.5, 0.5, 0.5], ["F", "2m", 0, 0.2797, 0], ["F", "2n", 0, 0.3168, 0.5], ["F", "4v", 0.5, 0.3032, 0.2819]]}}, "values": {"formation_energy_eV_per_atom": -3.357, "energy_above_hull_meV_per_atom": 24, "band_gap_eV": 2.18, "gap_is_direct": true, "least_direct_gap_eV": 2.18, "density_g_per_cm3": 6.83, "volume_Å3_per_atom": 17.93, "magnetic_order": "ferromagnetic", "kind_of_order_is_decided_in_this_method": false, "net_moment_μB_per_formula_unit": 3.0, "band_gap_with_spin_orbit_eV": 2.18, "dimensions_of_bonding": 3, "is_polar": false, "nearest_neighbours_Å": {"Np–F": 2.22, "Sr–F": 2.48, "Tl–F": 2.67}, "neighbours": {"Tl": "8 F (2 at 2.67, 4 at 2.85 and 2 at 2.98 Å) [distorted TlF₈ cube]", "Sr": "8 F (4 at 2.48 and 4 at 2.61 Å) [SrF₈ cube]", "Np": "8 F (4 at 2.22 and 4 at 2.35 Å) [NpF₈ cube]", "F1": "2 Sr at 2.48 Å and 2 Tl at 2.67 Å", "F2": "2 Np at 2.35 Å (117° apart) and 2 Tl at 2.98 Å", "F3": "1 Np at 2.22 Å, 1 Sr at 2.61 Å and 2 Tl at 2.85 Å"}, "shortest_distances_of_other_pairs_Å": {"Tl–Tl": 3.86}, "lowest_mixture_of_other_formulas": [{"formula": "Tl2NpF6", "space_group": "Cmcm", "share_of_atoms": 0.75, "formation_energy_eV_per_atom": -3.09, "structure_is_from": "the Materials Project"}, {"formula": "SrF2", "space_group": "Fm-3m", "share_of_atoms": 0.25, "formation_energy_eV_per_atom": -4.254, "structure_is_from": "the Materials Project"}], "energy_above_that_mixture_meV_per_atom": 24}, "notes_on_the_results": {"notes": ["The lowest orders that were compared lie within 1 meV per magnetic atom of each other, so in this method the crystal would order only below about 10 K, if at all, unless other pairs of spins couple more strongly.", "Through its 8 F, Tl shares edges with 4 Tl, 4 Sr and 4 Np. Through its 8 F, Sr shares edges with 8 Tl, 2 Sr and 2 Np. Through its 8 F, Np shares edges with 8 Tl, 2 Sr and 2 Np.", "The formation energy is relative to hcp Tl, fcc Sr (ferromagnetic in r²SCAN, unlike the real metal; the moments lower that metal by about 8 meV per Sr atom), Np's fitted energy and F₂'s fitted energy.", "The magnetic order is undecided, since the lowest states are too close to rank with confidence.", "The gap depends on the order: in r²SCAN+U and on the same k-points, another state, with opposed spins and no net moment, has a gap that is 0.11 eV wider.", "Occupations of the f shells' natural orbitals, out of 1 for each spin, with U = 1 eV on Np: Np, majority 1.00 × 3, 0.12, 0.08, 0.06, 0.05 and minority 0.11, 0.06, 0.05 × 2, 0.03 × 2, 0.02. These 5f orbitals are found without spin–orbit coupling, which would mix them, so the real states are combinations of them.", "The electrons with a U may settle in several states, and this is the lowest that a search found in this cell.", "The band gap is direct, at the zone-boundary point k = (0.5, 0.5, 0). Both edges of the gap belong to the majority spin. The conduction bands are as low at the zone-boundary point k = (0.5, 0, 0.5), to within 0.01 eV. Here k is in the reciprocal axes of the conventional cell."]}, "run_times": {"relaxation_and_ground_state": ["The learned potential PET-OMat, first guess at the structure, which DFT may not use (12 atoms): 9 s on 4 vCPUs (AMD EPYC).", "r²SCAN+U single point, 14 runs: from 23 s (12 atoms, 45 k-points, light settings) to 50 s (12 atoms, 54 k-points, spin-polarised) on 4 vCPUs (Intel Xeon), summing to 7.8 min.", "r²SCAN+U search for the lowest filling of the orbitals, 2 runs (12 atoms, 18 k-points, spin-polarised, light settings): 19 to 96 s each on 4 vCPUs (Intel Xeon).", "r²SCAN+U relaxation, 4 runs (spin-polarised): from 40 s (12 atoms, 200 k-points, 2 steps) to 96 s (24 atoms, 112 k-points, 2 steps) on 16 vCPUs (Intel Xeon), summing to 3.9 min.", "r²SCAN+U single point with band energies, 3 runs (12 atoms, 224 k-points, spin-polarised): from 24 s (bands at 86 k-points) to 33 s (bands at 20 k-points) on 16 vCPUs, summing to 88 s.", "r²SCAN+U single point with band energies (12 atoms, 45 k-points, bands at 16 k-points, spin-polarised): 39 s on 4 vCPUs (Intel Xeon).", "r²SCAN+U+SOC single point with band energies (12 atoms, 45 k-points, bands at 16 k-points): 65 s on 16 vCPUs (Intel Xeon).", "Together these used 2.4 vCPU-hours."]}}